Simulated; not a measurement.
{"formula": "Fe(SO4)(OH)", "space_group": "C2/c", "property": "refractive index and optical absorption", "method": {"name": "r²SCAN+U by independent particles, moved to HSE06's gap, without excitons, local fields, phonons or spin–orbit coupling", "program": "dft", "known_error": "We have no test on magnets, and in our tests on 54 other crystals with direct gaps over 1.2 eV, it missed the refractive index measured below the gap by 3% on average."}, "notes": ["In a magnet one shift for all transitions is crude, and those within an ion's own shell, which colour many such crystals, are missing.", "The onsets share the error of HSE06's gap. In our tests on 44 magnetic insulators of 3d metals, HSE06 missed the measured gap, mostly an edge of absorption, by 0.7 eV on average, and was usually too wide.", "The remaining notes are on the crystal's structure and ground state.", "In our tests on oxides, the gap in r²SCAN with a U missed measured ones by 0.5 eV on average, and was about as often too wide as too narrow.", "r²SCAN+U can choose the wrong magnetic order, or give one to a crystal that really has none."], "values": {"refractive_index_at_long_wavelengths": 1.8, "electronic_permittivity": 3.25, "refractive_index_at_589_nm": 1.86, "refractive_index_at_589_nm_by_polarisation": {"perpendicular to the bc plane": 1.82, "along b": 1.86, "along c": 1.9}, "birefringence_at_long_wavelengths": 0.066, "birefringence_at_589_nm": 0.08, "abbe_number": 19, "onset_of_direct_absorption_at_1_per_μm_eV": 3.91, "onset_above_band_gap_eV": 0.11, "onset_of_direct_absorption_at_10_per_μm_eV": 4.05, "direct_absorption_at_589_nm_per_μm": 0, "efficiency_of_an_ideal_solar_cell_0.5_μm_thick_by_direct_absorption_percent": 0.1}, "measured": ["Measured on FeSO4OH (phase not stated): refractive index 1.918 (at 589 nm, greatest principal value).", "Measured on FeSO4OH (phase not stated): refractive index 1.804 (at 589 nm, middle principal value).", "Measured on FeSO4OH (phase not stated): refractive index 1.783 (at 589 nm, least principal value)."], "structure": {"cell": {"a": 7.431, "b": 7.178, "c": 7.372, "beta": 119.78}, "sites": [["Fe", "4a", 0, 0, 0], ["H", "4e", 0, 0.2289, 0.25], ["S", "4e", 0, 0.6166, 0.25], ["O", "4e", 0, 0.0938, 0.25], ["O", "8f", 0.0026, 0.2657, 0.9159], ["O", "8f", 0.1818, 0.4929, 0.3398]], "relaxed_in": "r²SCAN+U (U = 2.5 eV on Fe)", "starting_structure": "a calculated one from the Open Quantum Materials Database"}, "ground_state": {"method": "r²SCAN+U", "program": "dft", "energy_above_hull_meV_per_atom": 0, "magnetic_order": "antiferromagnetic"}, "notes_on_the_results": {"notes": ["Every transition is moved up by 1.10 eV, which makes the least direct gap 3.86 eV, as in HSE06. The band gap in HSE06 is 3.80 eV, and without phonons nothing is absorbed between the two.", "The transition across r²SCAN+U's least direct gap is forbidden or nearly so: its Kane energy 2|p|²/m is under 0.01 eV. No transition at that point up to 3.0 eV higher has a mean Kane energy of 1 eV.", "The polarisations' onsets lie close together: their spread, from where one reaches 1 per μm to where all do, is 0.07 eV.", "Up to 11 eV, the mean ε₂, smoothed, has peaks of 3.1 at 4.4 eV, 2.8 at 5.3 eV, 1.1 at 6.6 eV and 1.1 at 7.4 eV."]}, "run_times": {"this_property": ["HSE06 single point with band energies (32 atoms, 3×3×3 k-mesh, bands at 9 k-points, spin-polarised): 84 s on 16 vCPUs (AMD EPYC).", "r²SCAN+U single point with independent-particle optics, 2 runs (32 atoms, 120 k-points, spin-polarised): 35 s (1 k-point for the optics, 66 empty bands) and 18 min (101 empty bands) on 16 vCPUs (AMD EPYC).", "Together these used 5.3 vCPU-hours."]}}